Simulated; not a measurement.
{"formula": "NiIr2Zn", "space_group": "C2/m", "property": "optical response and colour of a metal", "method": {"name": "r²SCAN", "program": "dft", "known_error": "In our tests on 21 metals, its reflectance near 633 nm missed the measured one by 4 percentage points in the median, but by 19 to 28 in copper, TiN and AuAl₂, and in an earlier test by 38 in VN."}, "notes": ["The spectrum is that of independent particles, without local fields or spin–orbit coupling. The free electrons' damping isn't calculated, but taken as 0.1 eV. The transitions between bands are smeared by 0.1 eV, and their lifetimes, which would smooth peaks and dips, are left out.", "A reflectance is a flat surface's at normal incidence, and the colour is that of its mirror reflection in daylight. They and ε are means over polarisations. The film is free-standing and has that mean ε, and the sunlight is AM1.5G. The sphere is far smaller than the wavelength, and a value for a range is a mean over photon energy.", "These are the figures of the magnetic order that is given, and can change much with that order. The plasma energy and colour can be far off if the moments are false.", "The lowest plasmon is taken as the first energy at which ε₁ rises through zero with an ε₂ under 2, or under 5 if that zero is sharp. The strongest peak of energy loss can lie far higher. Over 8 eV ε₁ often grazes zero, so the plasmon can be many eV wide, and another zero could have counted. Its energy hasn't been tested against measurement.", "The remaining notes are on the crystal's structure and ground state.", "r²SCAN can give a metal moments that are too large, or that the real one lacks, and can choose the wrong order."], "structure": {"cell": {"a": 8.559, "b": 2.704, "c": 4.665, "beta": 100.88}, "sites": [["Ni", "2a", 0, 0, 0], ["Ir", "4i", 0.2521, 0, 0.7553], ["Zn", "2d", 0, 0.5, 0.5]], "relaxed_in": "r²SCAN", "starting_structure": "a calculated one from the Alexandria database"}, "values": {"unscreened_plasma_energy_of_free_electrons_eV": 5.53, "least_unscreened_plasma_energy_over_polarisations_eV": 3.66, "polarisation_of_plasmon_and_onset": "in the direction in which the crystal conducts best", "lowest_plasmon_eV": 16.06, "interband_onset_eV": null, "reflectance_percent": {"450 nm": 59, "550 nm": 63, "633 nm": 67, "650 nm": 68}, "permittivity_at_633_nm": {"ε1": -12, "ε2": 24}, "interband_ε2": {"0.5 eV": 119, "0.75 eV": 68, "1 eV": 50, "1.25 eV": 41, "1.5 eV": 39, "2 eV": 23, "3 eV": 15, "5 eV": 6.4}, "plasmonic_quality_−ε1/ε2_at_633_nm": 0.5, "colour_CIELAB": {"L*": 84, "a*": 1, "b*": 4, "C*": 4}, "sunlight_absorbed_by_an_opaque_piece_percent": 31, "daylight_through_a_10_nm_film_percent": 19, "width_of_hyperbolic_range_eV": 0.0, "absorption_of_a_small_sphere_in_water_um2_per_um3": {"400 to 700 nm": 14, "700 to 1350 nm": 3.3}, "mean_interband_ε2_from_800_to_2500_nm": 58}, "ground_state": {"method": "r²SCAN", "program": "dft", "energy_above_hull_meV_per_atom": 37, "magnetic_order": "ferromagnetic"}, "notes_on_the_results": {"notes": ["The free electrons' plasma energy is 5.53 eV (6.5 along b, 6.0 along c and 3.7 perpendicular to the bc plane). The plasmon is given for light polarised in the direction in which the crystal conducts best. That polarisation's ε₁ first rises through zero at 6.01 eV, but with an ε₂ of 5.6 that is too damped to count as a plasmon. The lowest zero that is sharp, or has little loss, is the plasmon at 16.06 eV.", "For light polarised in the direction in which the crystal conducts best, the ε₂ of the transitions between bands is already over 1 at 0.3 eV, the lowest energy that is looked at, so no onset is given. A clear window, in which it stays under 1 just above the plasmon, is looked for only where the plasmon lies under 5 eV.", "At 633 nm, depending on the polarisation, the reflectance runs from 66 to 68%, a contrast of 2 points.", "The absorption of a small sphere of it in water has no strong, clear peak between 0.5 and 5 eV, but rises to 79 μm² per μm³ by 5 eV. The sphere's plasmon needs ε₁ near −3.5 and a small ε₂.", "From 6.02 eV to 7.15 eV, ε₁ is negative for one polarisation and positive for another, and that is the widest of several such stretches. But to count as hyperbolic it has to be larger in size than ε₂ in both, and no such range is 0.05 eV wide. Within that stretch it comes nearest at 6.37 eV, where ε is −0.54 + 5.2i perpendicular to the bc plane and 0.58 + 5.5i along b."]}, "run_times": {"this_property": ["r²SCAN single point with independent-particle optics (4 atoms, 4,320 k-points, 2,160-point k-mesh for the optics, 68 bands, k·p interpolation between the k-points, spin-polarised): 1.9 min on 16 vCPUs (AMD EPYC)."]}}